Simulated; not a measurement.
{"formula": "ZnTiO3", "space_group": "R-3", "property": "point defect", "of": {"defect": "Zn on Ti's site"}, "method": {"name": "HSE06 supercell at one k-point, with the atoms relaxed from where r²SCAN left them after a search in PBEsol, and corrected for its size, with r²SCAN's changes of energy in a larger supercell of 190 atoms", "program": "VASP 6.6.1, with our DFT code for the band gap and the permittivities, and pydefect 0.10.1 for the correction", "known_error": "This sort of defect wasn't checked systematically, but donors' levels deeper than 0.1 eV were 0.3 eV from measured ones on average, and anion vacancies' 0.5 eV; those tests had no larger supercell and no relaxation in the hybrid."}, "notes": ["Charges from +4 to −2 were calculated, in a supercell of 80 atoms whose images lie 10.1 Å apart. There, at one mean-value k-point, away from Γ, VASP relaxed 49 defect structures with PBEsol, and then, with r²SCAN, the best at each charge that the defect held. A relaxation stops, often at its first step in the second functional, once it is predicted to gain under 4 meV more in the first or 8 meV in the second, and that gain is counted. One that runs out of steps may have up to 50 meV left. The size correction (after Kumagai and Oba) uses a static permittivity of 20 to 26 by axis.", "Each charge's spin was chosen at a k-point that splits degenerate levels, and in PBEsol unless another came close there, so a higher one may be the true one. This Zn has no valence electron left to give once the defect's charge is −2, so at +2 the further holes are on the host's atoms. Only the nearest neighbours are listed, so longer bonds may be left out.", "In such a compound of Ti, HSE06's gap may be too wide as well as too narrow, and the levels' depths err with it.", "The remaining notes are on the crystal's structure and ground state.", "In a wide-gap oxide of Ti, V, Nb, Ta, Mo or W, the gap in r²SCAN is typically 0 to 15% below the measured edge of absorption, by our tests."], "caution": "Some of these results are doubtful; see the notes after them.", "structure": {"cell": {"a": 5.071, "c": 13.874}, "sites": [["Zn", "6c", 0, 0, 0.1395], ["Ti", "6c", 0, 0, 0.3542], ["O", "18f", 0.0163, 0.3702, 0.9209]], "relaxed_in": "r²SCAN", "starting_structure": "a calculated one from the Materials Project"}, "values": {"host_band_gap_eV": 4.88, "stable_charges": null, "transition_levels": [{"charges": "+3/+2", "above_valence_band_eV": null, "below_conduction_band_eV": null}, {"charges": "+2/+1", "above_valence_band_eV": null, "below_conduction_band_eV": null}, {"charges": "+1/-2", "above_valence_band_eV": null, "below_conduction_band_eV": null}]}, "ground_state": {"method": "r²SCAN", "program": "our DFT code", "energy_above_hull_meV_per_atom": 9, "magnetic_order": "none"}, "notes_on_the_results": {"notes": ["VASP then relaxed the perfect cell and eight of the defect's structures in HSE06, on the same lattice. The perfect cell's atoms moved by up to 0.02 Å, which gained 0.14 eV, and the defect's structures were given the same moves beforehand. The valence-band top is the perfect cell's highest level, moved by r²SCAN's step from its k-point to the true top. The gap of 4.88 eV is HSE06's by our DFT code on r²SCAN's structure, plus the 0.11 eV by which relaxing widened it at the cell's k-point.", "The study in r²SCAN has these doubts. At a charge of +1, but for the move of the valence-band top to HSE06's, holes are bound hardly more deeply than in the perfect crystal, if at all, and may lie on the host. So that charge isn't counted. Whether a charge more positive than 0 is stable isn't known, since that turns on an energy that this method can't give. The hybrid started only from its structures, so a level beside a charge of +1 isn't settled here either.", "With r²SCAN, VASP also relaxed the states that are stable or nearly so in a larger supercell, of 190 atoms whose images lie 13.6 Å apart, and corrected them likewise. That changed their energies by +0.36 eV at +4, +0.24 eV at +3, +0.17 eV at +2, +0.04 eV at +1, +0.01 eV at 0, +0.02 eV at −1 and −0.08 eV at −2. HSE06 wasn't run in that cell, and its energies at those charges are given the same changes. A still larger cell might move a level by up to as much again, either way.", "As the Fermi level rises through the gap, the defect's charge seems to go from +3 to +2, then +1, then −2. (+3/+2) isn't settled, and came out 0.37 eV above the valence-band top and 4.51 eV below the conduction-band bottom. (+2/+1) isn't settled, and came out 0.97 eV above the valence-band top and 3.91 eV below the conduction-band bottom. (+1/−2) isn't settled, and came out 1.10 eV above the valence-band top and 3.78 eV below the conduction-band bottom. It takes more than one electron at once (negative U), and there the charge 0 lies 0.38 eV higher and −1 lies 0.20 eV higher.", "Counting from the valence-band top, the study from r²SCAN's energies, in HSE06's gap of 4.77 eV on r²SCAN's structure, has (+2/+1) at 0.60 eV; (+1/0) at 0.62 eV; (0/−1) at 1.18 eV; (−1/−2) at 1.30 eV. Not all of that study's levels are settled.", "At a charge of −2, it has 6 O at 1.96 to 2.34 Å, where Ti had 6 O at 1.86 to 2.08 Å. At a charge of +1, with one unpaired electron and 82% of the atoms' spin on two O, it has 4 O at 1.87 to 2.09 Å, where Ti had 6 O at 1.86 to 2.08 Å (of which 2 O are now 2.35 to 2.45 Å away), and lies 0.4 Å off the site, and one O atom has moved 1.0 Å off its site, and two O have formed a bond of 1.33 Å. At a charge of +2, it has 4 O at 1.90 to 2.31 Å, where Ti had 6 O at 1.86 to 2.08 Å (of which 3 O are now 2.42 to 3.45 Å away), and lies 1.6 Å off the site, and one O atom has moved 1.6 Å towards the defect's site, and two O have formed a bond of 1.38 Å. At a charge of +3, with one unpaired electron and 61% of the atoms' spin on one O, it has 6 O at 1.93 to 2.30 Å, where Ti had 6 O at 1.86 to 2.08 Å (of which 3 O are now 2.49 to 3.55 Å away), and lies 1.6 Å off the site, and one O atom has moved 1.5 Å towards the defect's site, and two O have formed a bond of 1.39 Å.", "The defect's own relaxation in HSE06 gained 0.11 eV at +4, 0.21 eV at +3, 0.08 eV at +2, 0.42 eV at +1, 0.09 eV at 0, 0.05 eV at −1 and 0.01 eV at −2.", "The following capture's numbers are only for information, and aren't settled, since one of its two states isn't counted as stable. At a charge of +1 the defect can capture an electron from the conduction-band bottom, which frees 3.40 eV. Its luminescence isn't settled, since with the atoms held the charge of 0 didn't stay on the defect, so these numbers are only for information. The atoms then move, by 8.5 amu^½ Å in mass-weighted distance, and give 3.28 eV to phonons, so the emission peaks at 0.12 eV. Of that relaxation, 0.25 eV is the correction for the cell's size, mostly for the ions' polarisation beyond it. The motion and its forces are only those within the cell. By the forces that set off that motion, the phonons' mean energy is 25 meV, and so the Huang–Rhys factor is 131. That makes the band 0.68 eV wide at half its height in the cold, and 1.01 eV at 300 K. The two states' parabolas cross 0.00 eV up, which is the classical barrier to capture without light. Any error in HSE06's gap passes into these energies. This capture is at the level (+1/0), 1.48 eV above the valence-band top and 3.40 eV below the conduction-band bottom. That isn't among the levels above, since the state at a charge of 0 misses being stable by 0.38 eV where it comes nearest. In that state, with two unpaired electrons and 63% of the atoms' spin on three O, it has 6 O at 2.01 to 2.06 Å, where Ti had 6 O at 1.86 to 2.08 Å.", "The remaining notes are on the crystal's structure and ground state.", "Only estimates put some other structures of this formula higher, so one may still be lower. They rest partly on a stored DFT result in our DFT code's r²SCAN, and partly on structures that a learned potential relaxed, and DFT didn't."]}, "run_times": {"this_property": ["Our DFT code, r²SCAN single point (10 atoms, 98 k-points): 4 s on 4 vCPUs (AMD EPYC 9R14).", "Our DFT code, HSE06 single point with band energies (10 atoms, 4×4×4 k-mesh, bands at 4 k-points): 33 s on 16 vCPUs (AMD EPYC).", "Our DFT code, r²SCAN single point with band energies (10 atoms, 6×6×6 k-mesh, bands at 4 k-points): 7 s on 4 vCPUs (AMD EPYC).", "Our DFT code, r²SCAN DFPT Γ-point phonons, permittivity and Born charges with their ground state (10 atoms, 98 k-points, further k-points of its own for the field's response): 13 s on 16 vCPUs (AMD EPYC).", "pydefect, finite-size charge corrections, 66 runs: 2 to 5 s each on 4 vCPUs, summing to 2.7 min.", "Its runs, timed or not, include those on the perfect crystal, and the semilocal search for the defect's structures."]}}